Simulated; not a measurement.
{"formula": "V3Pd", "space_group": "Pm-3n", "property": "core-level shift in X-ray photoemission", "of": {"line": "V 2p", "reference": "vanadium, in space group 229"}, "method": {"name": "r²SCAN without spin–orbit coupling, with a core electron lifted to the Fermi level on one atom in a supercell of 32 atoms, and the valence electrons relaxed (ΔSCF). Our own script subtracts the reference crystal's result", "program": "VASP 6.6.1", "known_error": "Our only tests on magnets were ten lines of Fe, Co, Ni, NiO, Co₃Sn₂S₂, CuBi₂O₄ and VN (to which r²SCAN gives moments), of which divalent Cu's lay 1.5 eV below the measured one, and the others from 0.7 below to 0.4 above, while in ionic oxides without moments most lines were about 1 eV too high."}, "notes": ["A positive shift is a higher binding energy than the reference's. The initial-state part is from the level's depth in the ground state, and the screening part is positive where the hole is screened less well than in the reference. Satellites, vibrations and surfaces are left out.", "The level's depth is from the crystal's own cell, and the screening part from two runs of the supercell with the same settings, with the hole and without. There the hole's atom is a species of its own, and the others may have softer PAW files.", "The reference was calculated at its measured structure.", "The remaining notes are on the crystal's structure and ground state.", "r²SCAN can give a metal moments that are too large, or that the real one lacks, and can choose the wrong order."], "caution": "The crystal's structure or ground state is in some doubt; see the notes after the results.", "values": {"binding_energy_from_the_fermi_level_eV": 512.43, "binding_energy_shift_eV": 0.33, "initial_state_part_eV": 0.39, "screening_part_eV": -0.05, "counted_from": "the Fermi level", "reference_counted_from": "the Fermi level"}, "structure": {"cell": {"a": 4.799}, "sites": [["V", "6c", 0.25, 0, 0.5], ["Pd", "2a", 0, 0, 0]], "relaxed_in": "r²SCAN", "starting_structure": "a measured one from the Crystallography Open Database"}, "ground_state": {"method": "r²SCAN", "program": "our DFT code", "energy_above_hull_meV_per_atom": 4, "magnetic_order": "antiferromagnetic"}, "notes_on_the_results": {"notes": ["The spins were started in the crystal's antiferromagnetic order. The reference, vanadium, is calculated with no moments allowed, so any shift includes what the moments themselves do. The calculated moment on V, if it is real, would split the line into a multiplet. That is left out, since the level is averaged over both spins, so a spectrum's tallest peak may lie elsewhere.", "The remaining notes are on the crystal's structure and ground state.", "Learned potentials relaxed some other structures of this formula and put them higher, and DFT didn't calculate them, so one may still be lower."]}, "run_times": {"this_property": ["VASP, r²SCAN ground state with its core levels, 2 runs: 14 s (1 atom, 25×25×25 k-mesh) and 8.4 min (8 atoms, 864 k-points, spin-polarised) on 16 vCPUs (AMD EPYC).", "VASP, r²SCAN ΔSCF core-level binding energy from a ground state and a core-hole run, 2 runs (4×4×4 k-mesh): 2.9 min (27 atoms) and 19 min (32 atoms, spin-polarised) on 16 vCPUs (AMD EPYC).", "Together these used 8.1 vCPU-hours.", "Its runs, timed or not, include those on its reference."]}}